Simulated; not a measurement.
{"formula": "Sc2Pt", "space_group": "P-62m", "property": "relaxed structure and formation energy", "method": {"name": "r²SCAN", "program": "dft", "known_error": "On alloys and other crystals with few anions or none in our tests, it missed measured formation enthalpies by 0.05 eV per atom and volumes by 1.5% on average. Its competing phases and elements may have used any of our builds. Put on one zero, their energies agreed within 0.13 meV per atom in nine of ten, but about one magnetic run in fifty ended in another state."}, "notes": ["A learned potential took the relaxation's first steps, and DFT finished it. No distortion of lower symmetry was looked for, except any that an order of spins or orbitals brings, so the crystal may be unstable against one.", "The values with spin–orbit coupling rest on a further run, with no atom moved. All the others leave it out.", "The hull is built from a list of measured and predicted phases of these elements, in the same method. Most of those were relaxed by a learned potential and then loosely by DFT, which in a few left the potential's cell as it was.", "In our tests the cohesive energies of 22 transition metals missed by 0.4 eV per atom on average, and a compound carries its elements' errors in proportion.", "The states at the Fermi level are averaged over about 0.1 eV.", "A label such as Sc1 counts that element's sites, in the structure's order.", "The formation energy is relative to hcp Sc (ferromagnetic in r²SCAN, unlike the real metal; the moments lower that metal by about 40 meV per Sc atom) and fcc Pt."], "structure": {"cell": {"a": 6.894, "c": 4.468}, "sites": [["Sc", "3f", 0.4134, 0, 0], ["Sc", "3g", 0.7425, 0, 0.5], ["Pt", "1a", 0, 0, 0], ["Pt", "2d", "1/3", "2/3", 0.5]], "relaxed_in": "r²SCAN", "before_relaxation": {"source": "a calculated one from the Alexandria database", "space_group": "P-62m", "cell": {"a": 6.943, "c": 4.442}, "sites": [["Sc", "3f", 0.4135, 0, 0], ["Sc", "3g", 0.7428, 0, 0.5], ["Pt", "1a", 0, 0, 0], ["Pt", "2d", "1/3", "2/3", 0.5]]}}, "values": {"formation_energy_eV_per_atom": -0.992, "energy_above_hull_meV_per_atom": 55, "cohesive_energy_eV_per_atom": 5.57, "band_gap_eV": 0.0, "states_at_fermi_level_per_eV_per_atom": 1.04, "unenhanced_sommerfeld_coefficient_mJ_per_K2_per_mol_of_atoms": 2.46, "density_g_per_cm3": 7.72, "volume_Å3_per_atom": 20.43, "magnetic_order": "none", "formation_energy_with_spin_orbit_eV_per_atom": -0.994, "band_gap_with_spin_orbit_eV": 0.0, "states_at_fermi_level_with_spin_orbit_per_eV_per_atom": 1.04, "dimensions_of_bonding": 3, "is_polar": false, "nearest_neighbours_Å": {"Sc–Pt": 2.6}, "neighbours": {"Sc1": "5 Pt (1 at 2.85 and 4 at 3.05 Å) and 10 Sc (2 at 3.18, 4 at 3.35 and 4 at 3.60 Å)", "Sc2": "4 Pt (2 at 2.60 and 2 at 2.85 Å) and 8 Sc (2 at 3.07, 2 at 3.18 and 4 at 3.35 Å) [distorted cuboctahedron]", "Pt1": "9 Sc at 2.85 Å", "Pt2": "9 Sc (3 at 2.60 and 6 at 3.05 Å)"}, "shortest_distances_of_other_pairs_Å": {"Pt–Pt": 3.98}, "lowest_mixture_of_other_formulas": [{"formula": "Sc5Pt2", "space_group": "Ibam", "share_of_atoms": 0.583, "formation_energy_eV_per_atom": -0.873, "structure_is_from": "Alexandria"}, {"formula": "Sc3Pt2", "space_group": "P-3m1", "share_of_atoms": 0.417, "formation_energy_eV_per_atom": -1.157, "structure_is_from": "OQMD"}], "energy_above_that_mixture_meV_per_atom": -1}, "measured": ["Measured on Sc2Pt (Pnma): volume 20.24 Å³/atom (diffraction)."], "notes_on_the_results": {"notes": ["The crystal lies 55 meV per atom above another structure of this formula, a measured one (COD 2106085) in space group Pnma. That structure has a formation energy of −1.047 eV per atom and 20.4 Å³ per atom, and is listed with 12 atoms in its primitive cell. On its own mesh of k-points, that structure's gap is zero in r²SCAN.", "No lower state came from starting with parallel or opposed spins."]}, "run_times": {"relaxation_and_ground_state": ["The learned potential PET-MAD, first guess at the structure, which DFT may not use (9 atoms): 23 s on 4 vCPUs (AMD EPYC).", "r²SCAN single point, 16 runs (9 atoms): from 19 s to 40 s (both of those: 200 k-points, spin-polarised, light settings) on 4 vCPUs (Intel Xeon), summing to 8.2 min.", "r²SCAN single point, 3 runs (spin-polarised, light settings): from 16 s (9 atoms, 200 k-points) to 45 s (18 atoms, 144 k-points) on 16 vCPUs (Intel Xeon), summing to 79 s.", "r²SCAN relaxation (9 atoms, 324 k-points, 5 steps): 12 s on 16 vCPUs (Intel Xeon).", "r²SCAN single point with band energies (9 atoms, 324 k-points, bands at 130 k-points): 31 s on 16 vCPUs (Intel Xeon).", "r²SCAN single point with density of states (9 atoms, 175 k-points, 1,400-point k-mesh for the density of states): 30 s on 4 vCPUs (Intel Xeon).", "r²SCAN+SOC single point with density of states (9 atoms, 175 k-points, 1,400-point k-mesh for the density of states): 59 s on 16 vCPUs (AMD EPYC).", "Together these used 85 vCPU-minutes."]}}